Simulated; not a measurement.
{"formula": "MnCr2Te6", "space_group": "C2/m", "property": "plasma frequency and Fermi velocity", "method": {"name": "r²SCAN+rVV10", "program": "The DFT code and BoltzTraP2 26.3.1", "known_error": "In our tests on 28 metals, its plasma frequencies missed the measured ones by 13% in the median and were mostly too high, most of all in the magnets Fe and FeSn, at 1.7 and 2.6 times the measured."}, "notes": ["BoltzTraP2 interpolated the bands from 706 irreducible k-points. The sums over the Fermi surface are at 300 K, without spin–orbit coupling. The plasma frequency is Drude's, unscreened. All electrons are taken to have one mean free path λ, which isn't calculated. Correlations that make electrons heavier are left out.", "These are the figures of the magnetic order that is given, and can change much with that order.", "The remaining notes are on the crystal's structure and ground state.", "r²SCAN+rVV10 can give a metal moments that are too large, or that the real one lacks, and can choose the wrong order."], "caution": "The crystal's structure or ground state is in some doubt; see the notes after the results.", "structure": {"cell": {"a": 13.903, "b": 3.866, "c": 9.017, "beta": 103.19}, "sites": [["Mn", "2a", 0, 0, 0], ["Cr", "4i", 0.3338, 0, 0.6662], ["Te", "4i", 0.0282, 0, 0.3074], ["Te", "4i", 0.3053, 0, 0.3607], ["Te", "4i", 0.3624, 0, 0.9723]], "relaxed_in": "r²SCAN+rVV10", "starting_structure": "a calculated one from the Alexandria database"}, "values": {"plasma_frequency_eV": 3.53, "rms_fermi_velocity_1e5_m_per_s": 6.13, "resistivity_times_mean_free_path_1e-16_ohm_m2": 25.2, "lowest_plasma_frequency_eV": 2.78, "highest_plasma_frequency_eV": 4.17, "resistivity_times_mean_free_path_along_best_axis_1e-16_ohm_m2": 18.0, "resistivity_times_mean_free_path_along_worst_axis_1e-16_ohm_m2": 40.5, "spin_polarisation_of_current_percent": 17}, "ground_state": {"method": "r²SCAN+rVV10", "program": "dft", "energy_above_hull_meV_per_atom": 7, "magnetic_order": "ferromagnetic", "kind_of_order_is_decided_in_this_method": false}, "notes_on_the_results": {"notes": ["The plasma frequency is 4.17 eV along b, 3.51 at 17° from [101] and 2.78 at 8° from [10−1], with a root mean square of 3.53.", "The resistivity times λ is 18.0 × 10⁻¹⁶ Ω m² along b, 25.8 at 16° from [101] and 40.5 at 9° from [10−1], with a harmonic mean of 25.2.", "The mean plasma frequency is 2.71 eV for the majority spin and 2.27 eV for the minority spin, which add in squares. In these sums the two spins have 0.21 and 0.13 states per eV and atom, with root-mean-square velocities of 5.98 and 6.36 × 10⁵ m/s. With one relaxation time, the current's spin polarisation is 17%, in favour of the majority spin.", "The remaining notes are on the crystal's structure and ground state.", "The magnetic order is undecided, since the lowest states are too close to rank with confidence."]}, "run_times": {"this_property": ["r²SCAN+rVV10 single point with band energies, 6 runs (9 atoms, 432 k-points, spin-polarised): from 35 s (bands at 104 k-points) to 71 s (bands at 320 k-points) on 16 vCPUs, summing to 5.0 min.", "BoltzTraP2, band interpolation and Boltzmann transport, 3 runs (9 atoms, 14 bands): from 7 s (104 irreducible k-points) to 9 s (706 irreducible k-points) on 4 vCPUs (AMD EPYC), summing to 23 s.", "Together these used 81 vCPU-minutes."]}}